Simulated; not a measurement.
{"material": "amorphous CaMgO₂ on GaN", "family": "amorphous insulators on GaN and silicon carbide", "design": {"channel": "GaN", "host": "Ca", "guest": "Mg", "share": 0.5, "nitrogen": 0}, "what": "one periodic stack of amorphous CaMgO₂ and GaN(0001), with two interfaces", "formula": "Ca32Ga120Mg32H18N120O73", "method": "Quenched from the melt with the learned potential PET-MAD, and partly relaxed in r²SCAN with the channel's inner planes held. The barriers use this stack's line-up, HSE06 edges for the channel, and dielectric-dependent PBE0 edges for the vibrating glass. The channel is two mirrored halves, whose backs are capped with hydrogen and face each other across a gap.", "check_against_measurements": {"summary": "Barriers for holes were compared with 18 photoemission values from three groups, mostly of simple oxides on GaN. A change of insulator within one group's values was 0.63 eV off, against 1.03 eV for predicting no change, but among the metal oxides alone it was hardly better than predicting no change. Barriers for electrons failed the same check (1.6 eV off, no better than no change), and oxynitrides, the interface's own dipole and the other properties are unchecked.", "properties": {"barrier for holes": {"bar": "missed, with an error in a change of 0.63 eV, where 0.5 was allowed and predicting no change gives 1.03", "least_change_taken_as_resolved": "0.65 eV"}}, "failed": {"barrier for electrons": "an error in a change of 1.63 eV, against a bar of 0.50 and 1.60 for predicting no change"}}, "known_limit": "Against 12 measured cases on GaN and SiC, ten of this method's conduction edges were within about 0.8 eV, as often high as low. MgO's was about 3 eV too low, and that of an oxide of Al and Ti 1.5 eV too high. So a change in the barrier for electrons between insulators was no better than predicting none.", "caveats": ["By our own rule, a cell is partly crystallised if its cations' strongest Bragg peak is over half a perfect crystal's. Glassy ones have 0.15 to 0.4 of it, and some lie between.", "The hybrid's gaps of these glasses can miss those of real films by about 2 eV either way. Silica's is 9.9 eV against a measured 8.9 (Afanas'ev and Stesmans, 2000), and MgO's barriers on GaN are 2.3 eV for holes and 0.1 for electrons, against a measured 1.2 and 2.8 (Supardan and colleagues, 2019)."], "against_photoemission": "This very pair wasn't compared. In the check's MgO on GaN, the insulator's conduction edge over the channel's valence edge is 2.91 eV below one group's measured value, and the barrier for holes is 1.12 eV above one group's measured value. This design may miss by another amount.", "quench_ps": 13.8, "partly_crystallised": false, "strongest_bragg_peak_of_the_cations": 0.202, "barriers_ev": {"electrons": 0.667, "holes": 1.453}, "r2scan_gap_at_one_k_point_ev": 2.364, "largest_force_left_ev_angstrom": 0.068, "structure_from_learned_potential": {"lattice_angstrom": [[9.567, 5.524, 0.0], [-9.567, 5.524, 0.0], [0.0, 0.0, 49.66]], "sites_fractional": [["Ga", 0.0085, 0.4989, 0.5665], ["Ga", 0.1697, 0.8331, 0.5659], ["Ga", 0.9998, 0.9978, 0.5666], ["Ga", 0.1582, 0.3226, 0.5626], ["Ga", 0.3374, 0.6709, 0.5555], ["Ga", 0.3332, 0.1671, 0.5665], ["Ga", 0.507, 0.5063, 0.5662], ["Ga", 0.6768, 0.8362, 0.5661], ["Ga", 0.5001, 0.9984, 0.5634], ["Ga", 0.6593, 0.3243, 0.5646], ["Ga", 0.8304, 0.6537, 0.5684], ["Ga", 0.8336, 0.1687, 0.5656], ["N", 0.1679, 0.6677, 0.5513], ["N", 0.3326, 0.0005, 0.5521], ["N", 0.1664, 0.1609, 0.5516], ["N", 0.332, 0.4982, 0.5529], ["N", 0.5078, 0.8329, 0.5508], ["N", 0.496, 0.3357, 0.5522], ["N", 0.6732, 0.6682, 0.5527], ["N", 0.8385, 0.0041, 0.5521], ["N", 0.6663, 0.1625, 0.5509], ["N", 0.8361, 0.4929, 0.5533], ["N", 0.9979, 0.8268, 0.5542], ["N", 0.9984, 0.3327, 0.5511], ["Ga", 0.1636, 0.6666, 0.5116], ["Ga", 0.3328, 0.0005, 0.513], ["Ga", 0.1665, 0.1643, 0.5127], ["Ga", 0.3336, 0.4971, 0.512], ["Ga", 0.5042, 0.8363, 0.5114], ["Ga", 0.4991, 0.3331, 0.5131], ["Ga", 0.6684, 0.6672, 0.5134], ["Ga", 0.8348, 0.0013, 0.5132], ["Ga", 0.6676, 0.1669, 0.5124], ["Ga", 0.8335, 0.4994, 0.5137], ["Ga", 0.9986, 0.8321, 0.5141], ["Ga", 0.9986, 0.3331, 0.5124], ["N", 0.0, 0.5, 0.4998], ["N", 0.1667, 0.8333, 0.4998], ["N", 0.0, 0.0, 0.4998], ["N", 0.1667, 0.3333, 0.4998], ["N", 0.3333, 0.6667, 0.4998], ["N", 0.3333, 0.1667, 0.4998], ["N", 0.5, 0.5, 0.4998], ["N", 0.6667, 0.8333, 0.4998], ["N", 0.5, 0.0, 0.4998], ["N", 0.6667, 0.3333, 0.4998], ["N", 0.8333, 0.6667, 0.4998], ["N", 0.8333, 0.1667, 0.4998], ["Ga", 0.0, 0.5, 0.4604], ["Ga", 0.1667, 0.8333, 0.4604], ["Ga", 0.0, 0.0, 0.4604], ["Ga", 0.1667, 0.3333, 0.4604], ["Ga", 0.3333, 0.6667, 0.4604], ["Ga", 0.3333, 0.1667, 0.4604], ["Ga", 0.5, 0.5, 0.4604], ["Ga", 0.6667, 0.8333, 0.4604], ["Ga", 0.5, 0.0, 0.4604], ["Ga", 0.6667, 0.3333, 0.4604], ["Ga", 0.8333, 0.6667, 0.4604], ["Ga", 0.8333, 0.1667, 0.4604], ["N", 0.1667, 0.6667, 0.4475], ["N", 0.3333, 1.0, 0.4475], ["N", 0.1667, 0.1667, 0.4475], ["N", 0.3333, 0.5, 0.4475], ["N", 0.5, 0.8333, 0.4475], ["N", 0.5, 0.3333, 0.4475], ["N", 0.6667, 0.6667, 0.4475], ["N", 0.8333, 1.0, 0.4475], ["N", 0.6667, 0.1667, 0.4475], ["N", 0.8333, 0.5, 0.4475], ["N", 0.0, 0.8333, 0.4475], ["N", 1.0, 0.3333, 0.4475], ["Ga", 0.1667, 0.6667, 0.4081], ["Ga", 0.3333, 1.0, 0.4081], ["Ga", 0.1667, 0.1667, 0.4081], ["Ga", 0.3333, 0.5, 0.4081], ["Ga", 0.5, 0.8333, 0.4081], ["Ga", 0.5, 0.3333, 0.4081], ["Ga", 0.6667, 0.6667, 0.4081], ["Ga", 0.8333, 1.0, 0.4081], ["Ga", 0.6667, 0.1667, 0.4081], ["Ga", 0.8333, 0.5, 0.4081], ["Ga", 0.0, 0.8333, 0.4081], ["Ga", 1.0, 0.3333, 0.4081], ["N", 0.0, 0.5, 0.3952], ["N", 0.1667, 0.8333, 0.3952], ["N", 0.0, 0.0, 0.3952], ["N", 0.1667, 0.3333, 0.3952], ["N", 0.3333, 0.6667, 0.3952], ["N", 0.3333, 0.1667, 0.3952], ["N", 0.5, 0.5, 0.3952], ["N", 0.6667, 0.8333, 0.3952], ["N", 0.5, 0.0, 0.3952], ["N", 0.6667, 0.3333, 0.3952], ["N", 0.8333, 0.6667, 0.3952], ["N", 0.8333, 0.1667, 0.3952], ["Ga", 0.0, 0.5, 0.3558], ["Ga", 0.1667, 0.8333, 0.3558], ["Ga", 0.0, 0.0, 0.3558], ["Ga", 0.1667, 0.3333, 0.3558], ["Ga", 0.3333, 0.6667, 0.3558], ["Ga", 0.3333, 0.1667, 0.3558], ["Ga", 0.5, 0.5, 0.3558], ["Ga", 0.6667, 0.8333, 0.3558], ["Ga", 0.5, 0.0, 0.3558], ["Ga", 0.6667, 0.3333, 0.3558], ["Ga", 0.8333, 0.6667, 0.3558], ["Ga", 0.8333, 0.1667, 0.3558], ["N", 0.1667, 0.6667, 0.3429], ["N", 0.3333, 1.0, 0.3429], ["N", 0.1667, 0.1667, 0.3429], ["N", 0.3333, 0.5, 0.3429], ["N", 0.5, 0.8333, 0.3429], ["N", 0.5, 0.3333, 0.3429], ["N", 0.6667, 0.6667, 0.3429], ["N", 0.8333, 1.0, 0.3429], ["N", 0.6667, 0.1667, 0.3429], ["N", 0.8333, 0.5, 0.3429], ["N", 0.0, 0.8333, 0.3429], ["N", 1.0, 0.3333, 0.3429], ["H", 0.3333, 1.0, 0.3224], ["H", 0.1667, 0.1667, 0.3224], ["H", 0.3333, 0.5, 0.3224], ["H", 0.5, 0.8333, 0.3224], ["H", 0.6667, 0.6667, 0.3224], ["H", 0.6667, 0.1667, 0.3224], ["H", 0.8333, 0.5, 0.3224], ["H", 0.0, 0.8333, 0.3224], ["H", 1.0, 0.3333, 0.3224], ["Ga", 0.9997, 0.4953, 0.9982], ["Ga", 0.1677, 0.8326, 0.0004], ["Ga", 0.0052, 0.9995, 0.0], ["Ga", 0.1703, 0.3336, 0.9998], ["Ga", 0.3333, 0.6647, 0.9978], ["Ga", 0.3399, 0.1706, 0.0027], ["Ga", 0.5013, 0.5005, 0.0014], ["Ga", 0.6715, 0.8368, 0.999], ["Ga", 0.4982, 0.9967, 0.0012], ["Ga", 0.672, 0.3326, 0.0003], ["Ga", 0.8351, 0.6659, 0.9962], ["Ga", 0.8375, 0.1669, 0.9997], ["N", 0.1673, 0.6643, 0.012], ["N", 0.3329, 0.999, 0.0139], ["N", 0.1696, 0.1668, 0.0135], ["N", 0.3347, 0.5018, 0.013], ["N", 0.5007, 0.8296, 0.0121], ["N", 0.5073, 0.3367, 0.014], ["N", 0.6715, 0.6693, 0.0118], ["N", 0.8376, 0.0006, 0.0127], ["N", 0.6687, 0.164, 0.013], ["N", 0.8368, 0.5024, 0.0118], ["N", 0.999, 0.8297, 0.0121], ["N", 0.0025, 0.3325, 0.0127], ["Ga", 0.1669, 0.6658, 0.0516], ["Ga", 0.333, 0.9994, 0.0528], ["Ga", 0.1665, 0.1667, 0.0525], ["Ga", 0.3333, 0.5006, 0.0521], ["Ga", 0.4999, 0.8319, 0.0518], ["Ga", 0.5015, 0.3342, 0.0528], ["Ga", 0.6685, 0.6676, 0.0515], ["Ga", 0.8338, 0.0002, 0.052], ["Ga", 0.6673, 0.1666, 0.0522], ["Ga", 0.8344, 0.5013, 0.0515], ["Ga", 0.9992, 0.8322, 0.0517], ["Ga", 0.0003, 0.3335, 0.052], ["N", 0.0, 0.5, 0.0652], ["N", 0.1667, 0.8333, 0.0652], ["N", 0.0, 0.0, 0.0652], ["N", 0.1667, 0.3333, 0.0652], ["N", 0.3333, 0.6667, 0.0652], ["N", 0.3333, 0.1667, 0.0652], ["N", 0.5, 0.5, 0.0652], ["N", 0.6667, 0.8333, 0.0652], ["N", 0.5, 0.0, 0.0652], ["N", 0.6667, 0.3333, 0.0652], ["N", 0.8333, 0.6667, 0.0652], ["N", 0.8333, 0.1667, 0.0652], ["Ga", 0.0, 0.5, 0.1046], ["Ga", 0.1667, 0.8333, 0.1046], ["Ga", 0.0, 0.0, 0.1046], ["Ga", 0.1667, 0.3333, 0.1046], ["Ga", 0.3333, 0.6667, 0.1046], ["Ga", 0.3333, 0.1667, 0.1046], ["Ga", 0.5, 0.5, 0.1046], ["Ga", 0.6667, 0.8333, 0.1046], ["Ga", 0.5, 0.0, 0.1046], ["Ga", 0.6667, 0.3333, 0.1046], ["Ga", 0.8333, 0.6667, 0.1046], ["Ga", 0.8333, 0.1667, 0.1046], ["N", 0.1667, 0.6667, 0.1175], ["N", 0.3333, 1.0, 0.1175], ["N", 0.1667, 0.1667, 0.1175], ["N", 0.3333, 0.5, 0.1175], ["N", 0.5, 0.8333, 0.1175], ["N", 0.5, 0.3333, 0.1175], ["N", 0.6667, 0.6667, 0.1175], ["N", 0.8333, 1.0, 0.1175], ["N", 0.6667, 0.1667, 0.1175], ["N", 0.8333, 0.5, 0.1175], ["N", 0.0, 0.8333, 0.1175], ["N", 1.0, 0.3333, 0.1175], ["Ga", 0.1667, 0.6667, 0.1569], ["Ga", 0.3333, 1.0, 0.1569], ["Ga", 0.1667, 0.1667, 0.1569], ["Ga", 0.3333, 0.5, 0.1569], ["Ga", 0.5, 0.8333, 0.1569], ["Ga", 0.5, 0.3333, 0.1569], ["Ga", 0.6667, 0.6667, 0.1569], ["Ga", 0.8333, 1.0, 0.1569], ["Ga", 0.6667, 0.1667, 0.1569], ["Ga", 0.8333, 0.5, 0.1569], ["Ga", 0.0, 0.8333, 0.1569], ["Ga", 1.0, 0.3333, 0.1569], ["N", 0.0, 0.5, 0.1698], ["N", 0.1667, 0.8333, 0.1698], ["N", 0.0, 0.0, 0.1698], ["N", 0.1667, 0.3333, 0.1698], ["N", 0.3333, 0.6667, 0.1698], ["N", 0.3333, 0.1667, 0.1698], ["N", 0.5, 0.5, 0.1698], ["N", 0.6667, 0.8333, 0.1698], ["N", 0.5, 0.0, 0.1698], ["N", 0.6667, 0.3333, 0.1698], ["N", 0.8333, 0.6667, 0.1698], ["N", 0.8333, 0.1667, 0.1698], ["Ga", 0.0, 0.5, 0.2092], ["Ga", 0.1667, 0.8333, 0.2092], ["Ga", 0.0, 0.0, 0.2092], ["Ga", 0.1667, 0.3333, 0.2092], ["Ga", 0.3333, 0.6667, 0.2092], ["Ga", 0.3333, 0.1667, 0.2092], ["Ga", 0.5, 0.5, 0.2092], ["Ga", 0.6667, 0.8333, 0.2092], ["Ga", 0.5, 0.0, 0.2092], ["Ga", 0.6667, 0.3333, 0.2092], ["Ga", 0.8333, 0.6667, 0.2092], ["Ga", 0.8333, 0.1667, 0.2092], ["N", 0.1667, 0.6667, 0.2221], ["N", 0.3333, 1.0, 0.2221], ["N", 0.1667, 0.1667, 0.2221], ["N", 0.3333, 0.5, 0.2221], ["N", 0.5, 0.8333, 0.2221], ["N", 0.5, 0.3333, 0.2221], ["N", 0.6667, 0.6667, 0.2221], ["N", 0.8333, 1.0, 0.2221], ["N", 0.6667, 0.1667, 0.2221], ["N", 0.8333, 0.5, 0.2221], ["N", 0.0, 0.8333, 0.2221], ["N", 1.0, 0.3333, 0.2221], ["H", 0.3333, 1.0, 0.2426], ["H", 0.1667, 0.1667, 0.2426], ["H", 0.3333, 0.5, 0.2426], ["H", 0.5, 0.8333, 0.2426], ["H", 0.6667, 0.6667, 0.2426], ["H", 0.6667, 0.1667, 0.2426], ["H", 0.8333, 0.5, 0.2426], ["H", 0.0, 0.8333, 0.2426], ["H", 1.0, 0.3333, 0.2426], ["Mg", 0.5863, 0.8016, 0.7613], ["O", 0.1875, 0.3328, 0.9631], ["Mg", 0.8644, 0.978, 0.6314], ["Mg", 0.795, 0.3174, 0.8361], ["Mg", 0.3494, 0.9985, 0.6161], ["O", 0.8407, 0.992, 0.7388], ["O", 0.3704, 0.2433, 0.8609], ["Ca", 0.993, 0.8097, 0.6226], ["O", 0.9918, 0.4952, 0.8329], ["Mg", 0.0339, 0.0249, 0.7405], ["O", 0.9444, 0.0948, 0.9113], ["Ca", 0.1699, 0.1718, 0.8895], ["Ca", 0.0206, 0.3183, 0.9345], ["O", 0.3776, 0.6255, 0.7611], ["O", 0.5983, 0.1079, 0.6981], ["O", 0.6829, 0.9618, 0.6503], ["Ca", 0.4973, 0.1797, 0.8929], ["O", 0.3764, 0.2707, 0.8023], ["O", 0.0103, 0.3371, 0.7705], ["Ca", 0.4655, 0.8587, 0.6721], ["O", 0.3654, 0.0707, 0.7533], ["Ca", 0.8322, 0.7851, 0.7768], ["Ca", 0.4557, 0.5568, 0.7234], ["Mg", 0.0874, 0.3482, 0.7309], ["O", 0.6995, 0.8701, 0.602], ["O", 0.4909, 0.7863, 0.8345], ["Ca", 0.1875, 0.8987, 0.6855], ["O", 0.0525, 0.504, 0.6031], ["Ca", 0.2985, 0.3791, 0.7745], ["Mg", 0.4936, 0.2107, 0.8334], ["O", 0.5375, 0.9452, 0.7526], ["O", 0.2364, 0.4506, 0.7006], ["Mg", 0.3995, 0.9403, 0.7768], ["O", 0.2354, 0.0587, 0.9192], ["O", 0.4843, 0.9674, 0.599], ["O", 0.521, 0.652, 0.9193], ["Ca", 0.3008, 0.5098, 0.6125], ["Mg", 0.3319, 0.0123, 0.9496], ["Ca", 0.7796, 0.1396, 0.8881], ["Mg", 0.3558, 0.5314, 0.6693], ["Ca", 0.5088, 0.8373, 0.9352], ["O", 0.59, 0.3901, 0.913], ["O", 0.7238, 0.3284, 0.7456], ["O", 0.4526, 0.0587, 0.8076], ["Mg", 0.5214, 0.3466, 0.9498], ["Ca", 0.8319, 0.482, 0.9313], ["O", 0.3213, 0.6569, 0.9595], ["Ca", 0.2384, 0.0467, 0.7936], ["Ca", 0.7853, 0.8086, 0.7055], ["O", 0.5058, 0.5377, 0.6027], ["Ca", 0.8336, 0.1592, 0.6725], ["O", 0.8388, 0.8099, 0.6536], ["O", 0.8182, 0.7071, 0.8193], ["O", 0.8019, 0.5779, 0.7079], ["O", 0.2526, 0.3753, 0.91], ["Mg", 0.1512, 0.6617, 0.9479], ["Ca", 0.4939, 0.3519, 0.6251], ["Mg", 0.0341, 0.3629, 0.8116], ["Ca", 0.6231, 0.7223, 0.6367], ["Mg", 0.1629, 0.176, 0.6206], ["O", 0.1755, 0.2253, 0.736], ["O", 0.6301, 0.177, 0.8575], ["O", 0.0655, 0.5679, 0.73], ["Mg", 0.1558, 0.671, 0.6283], ["O", 0.8823, 0.6069, 0.765], ["Mg", 0.9986, 0.304, 0.6233], ["O", 0.5957, 0.0614, 0.9147], ["Ca", 0.4816, 0.4875, 0.8896], ["O", 0.0479, 0.6942, 0.6576], ["O", 0.3107, 0.3668, 0.6465], ["Mg", 0.2541, 0.6952, 0.7439], ["Mg", 0.6359, 0.7391, 0.827], ["O", 0.6196, 0.2921, 0.5997], ["Ca", 0.7525, 0.3517, 0.7], ["O", 0.3573, 0.1837, 0.9656], ["O", 0.3714, 0.9875, 0.6541], ["Mg", 0.686, 0.5252, 0.8294], ["Ca", 0.8132, 0.408, 0.6207], ["Ca", 0.5531, 0.2658, 0.7767], ["O", 0.8275, 0.6673, 0.9579], ["O", 0.0003, 0.4881, 0.9612], ["O", 0.8335, 0.1609, 0.9621], ["O", 0.9284, 0.3702, 0.6541], ["O", 0.3261, 0.1446, 0.694], ["O", 0.2221, 0.7667, 0.783], ["Ca", 0.3211, 0.6549, 0.8078], ["Mg", 0.9193, 0.4432, 0.7558], ["O", 0.8582, 0.1904, 0.8226], ["Mg", 0.345, 0.207, 0.7308], ["O", 0.8252, 0.6183, 0.6051], ["O", 0.2299, 0.4219, 0.8163], ["O", 0.8269, 0.1841, 0.6029], ["O", 0.6724, 0.3218, 0.9631], ["Ca", 0.0276, 0.8433, 0.9335], ["O", 0.0138, 0.1528, 0.6489], ["O", 0.697, 0.8707, 0.795], ["Mg", 0.6948, 0.5175, 0.7423], ["O", 0.5015, 0.4984, 0.9642], ["O", 0.0179, 0.0074, 0.9627], ["O", 0.0185, 0.8725, 0.7177], ["O", 0.299, 0.6424, 0.647], ["O", 0.5402, 0.6697, 0.6819], ["Mg", 0.4868, 0.1636, 0.6732], ["O", 0.6724, 0.3619, 0.8162], ["Ca", 0.7443, 0.1263, 0.7358], ["O", 0.0321, 0.9932, 0.78], ["O", 0.4871, 0.9947, 0.9643], ["O", 0.6376, 0.358, 0.6599], ["O", 0.9201, 0.2863, 0.7095], ["O", 0.1833, 0.823, 0.603], ["O", 0.6876, 0.8482, 0.9612], ["O", 0.5371, 0.5435, 0.8432], ["Mg", 0.8591, 0.0123, 0.9468], ["Ca", 0.8126, 0.6013, 0.6644], ["Mg", 0.4446, 0.0005, 0.7246], ["Ca", 0.8933, 0.0831, 0.7865], ["Ca", 0.6109, 0.0071, 0.8254], ["Ca", 0.0604, 0.5381, 0.8796], ["Mg", 0.6553, 0.0158, 0.6147], ["O", 0.0589, 0.668, 0.9137], ["O", 0.1772, 0.8369, 0.963], ["Ca", 0.1842, 0.2345, 0.6829], ["Mg", 0.9767, 0.687, 0.7294], ["Mg", 0.1913, 0.169, 0.9485], ["Mg", 0.348, 0.5027, 0.9425], ["Mg", 0.3616, 0.3731, 0.8329], ["Mg", 0.66, 0.1492, 0.95], ["O", 0.9025, 0.3603, 0.9006], ["O", 0.3156, 0.1526, 0.6041], ["O", 0.3116, 0.8182, 0.7098], ["O", 0.6658, 0.69, 0.7436], ["Ca", 0.995, 0.6614, 0.8048], ["O", 0.0079, 1.0, 0.6037], ["Ca", 0.0881, 0.5276, 0.6843], ["O", 0.142, 0.3079, 0.599], ["O", 0.4866, 0.3893, 0.7452], ["Mg", 0.6528, 0.6657, 0.9472]]}, "structure_after_r2scan": {"lattice_angstrom": [[9.567, 5.524, 0.0], [-9.567, 5.524, 0.0], [0.0, 0.0, 49.66]], "sites_fractional": [["Ga", 0.0054, 0.4996, 0.5666], ["Ga", 0.1655, 0.8333, 0.5663], ["Ga", 0.9966, 0.9978, 0.5662], ["Ga", 0.1567, 0.3243, 0.5629], ["Ga", 0.3348, 0.671, 0.5557], ["Ga", 0.3304, 0.1684, 0.5664], ["Ga", 0.5046, 0.509, 0.5665], ["Ga", 0.6734, 0.8379, 0.5666], ["Ga", 0.4954, 0.9982, 0.5637], ["Ga", 0.6571, 0.325, 0.5654], ["Ga", 0.8279, 0.6546, 0.568], ["Ga", 0.8314, 0.169, 0.5657], ["N", 0.1655, 0.6685, 0.5516], ["N", 0.3288, 0.001, 0.5522], ["N", 0.1638, 0.162, 0.5517], ["N", 0.3297, 0.4986, 0.5526], ["N", 0.5049, 0.8342, 0.5511], ["N", 0.4946, 0.3372, 0.5526], ["N", 0.6709, 0.6703, 0.5529], ["N", 0.8356, 0.0043, 0.5522], ["N", 0.6632, 0.1628, 0.5514], ["N", 0.8334, 0.4929, 0.5534], ["N", 0.9952, 0.8276, 0.5539], ["N", 0.9964, 0.3334, 0.5513], ["Ga", 0.1632, 0.6668, 0.5119], ["Ga", 0.3323, 0.0006, 0.5131], ["Ga", 0.1663, 0.1646, 0.5128], ["Ga", 0.3334, 0.4972, 0.5121], ["Ga", 0.5041, 0.8365, 0.5117], ["Ga", 0.4991, 0.3335, 0.5134], ["Ga", 0.6683, 0.6677, 0.5136], ["Ga", 0.8343, 0.0013, 0.5132], ["Ga", 0.6672, 0.167, 0.5128], ["Ga", 0.8331, 0.4991, 0.5138], ["Ga", 0.9983, 0.8322, 0.514], ["Ga", 0.9983, 0.3331, 0.5126], ["N", 0.0, 0.5, 0.4998], ["N", 0.1667, 0.8333, 0.4998], ["N", 0.0, 0.0, 0.4998], ["N", 0.1667, 0.3333, 0.4998], ["N", 0.3333, 0.6667, 0.4998], ["N", 0.3333, 0.1667, 0.4998], ["N", 0.5, 0.5, 0.4998], ["N", 0.6667, 0.8333, 0.4998], ["N", 0.5, 0.0, 0.4998], ["N", 0.6667, 0.3333, 0.4998], ["N", 0.8333, 0.6667, 0.4998], ["N", 0.8333, 0.1667, 0.4998], ["Ga", 0.0, 0.5, 0.4604], ["Ga", 0.1667, 0.8333, 0.4604], ["Ga", 0.0, 0.0, 0.4604], ["Ga", 0.1667, 0.3333, 0.4604], ["Ga", 0.3333, 0.6667, 0.4604], ["Ga", 0.3333, 0.1667, 0.4604], ["Ga", 0.5, 0.5, 0.4604], ["Ga", 0.6667, 0.8333, 0.4604], ["Ga", 0.5, 0.0, 0.4604], ["Ga", 0.6667, 0.3333, 0.4604], ["Ga", 0.8333, 0.6667, 0.4604], ["Ga", 0.8333, 0.1667, 0.4604], ["N", 0.1667, 0.6667, 0.4475], ["N", 0.3333, 1.0, 0.4475], ["N", 0.1667, 0.1667, 0.4475], ["N", 0.3333, 0.5, 0.4475], ["N", 0.5, 0.8333, 0.4475], ["N", 0.5, 0.3333, 0.4475], ["N", 0.6667, 0.6667, 0.4475], ["N", 0.8333, 1.0, 0.4475], ["N", 0.6667, 0.1667, 0.4475], ["N", 0.8333, 0.5, 0.4475], ["N", 0.0, 0.8333, 0.4475], ["N", 1.0, 0.3333, 0.4475], ["Ga", 0.1667, 0.6667, 0.4081], ["Ga", 0.3333, 1.0, 0.4081], ["Ga", 0.1667, 0.1667, 0.4081], ["Ga", 0.3333, 0.5, 0.4081], ["Ga", 0.5, 0.8333, 0.4081], ["Ga", 0.5, 0.3333, 0.4081], ["Ga", 0.6667, 0.6667, 0.4081], ["Ga", 0.8333, 1.0, 0.4081], ["Ga", 0.6667, 0.1667, 0.4081], ["Ga", 0.8333, 0.5, 0.4081], ["Ga", 0.0, 0.8333, 0.4081], ["Ga", 1.0, 0.3333, 0.4081], ["N", 0.0, 0.5, 0.3952], ["N", 0.1667, 0.8333, 0.3952], ["N", 0.0, 0.0, 0.3952], ["N", 0.1667, 0.3333, 0.3952], ["N", 0.3333, 0.6667, 0.3952], ["N", 0.3333, 0.1667, 0.3952], ["N", 0.5, 0.5, 0.3952], ["N", 0.6667, 0.8333, 0.3952], ["N", 0.5, 0.0, 0.3952], ["N", 0.6667, 0.3333, 0.3952], ["N", 0.8333, 0.6667, 0.3952], ["N", 0.8333, 0.1667, 0.3952], ["Ga", 0.0, 0.5, 0.3558], ["Ga", 0.1667, 0.8333, 0.3558], ["Ga", 0.0, 0.0, 0.3558], ["Ga", 0.1667, 0.3333, 0.3558], ["Ga", 0.3333, 0.6667, 0.3558], ["Ga", 0.3333, 0.1667, 0.3558], ["Ga", 0.5, 0.5, 0.3558], ["Ga", 0.6667, 0.8333, 0.3558], ["Ga", 0.5, 0.0, 0.3558], ["Ga", 0.6667, 0.3333, 0.3558], ["Ga", 0.8333, 0.6667, 0.3558], ["Ga", 0.8333, 0.1667, 0.3558], ["N", 0.1667, 0.6667, 0.3429], ["N", 0.3333, 1.0, 0.3429], ["N", 0.1667, 0.1667, 0.3429], ["N", 0.3333, 0.5, 0.3429], ["N", 0.5, 0.8333, 0.3429], ["N", 0.5, 0.3333, 0.3429], ["N", 0.6667, 0.6667, 0.3429], ["N", 0.8333, 1.0, 0.3429], ["N", 0.6667, 0.1667, 0.3429], ["N", 0.8333, 0.5, 0.3429], ["N", 0.0, 0.8333, 0.3429], ["N", 1.0, 0.3333, 0.3429], ["H", 0.3333, 1.0, 0.3224], ["H", 0.1667, 0.1667, 0.3224], ["H", 0.3333, 0.5, 0.3224], ["H", 0.5, 0.8333, 0.3224], ["H", 0.6667, 0.6667, 0.3224], ["H", 0.6667, 0.1667, 0.3224], ["H", 0.8333, 0.5, 0.3224], ["H", 0.0, 0.8333, 0.3224], ["H", 1.0, 0.3333, 0.3224], ["Ga", 0.9981, 0.4961, 0.9986], ["Ga", 0.1661, 0.8334, 0.0009], ["Ga", 0.0056, 0.0027, 0.9994], ["Ga", 0.1683, 0.3349, 0.0008], ["Ga", 0.3316, 0.6656, 0.9981], ["Ga", 0.3378, 0.1718, 0.0025], ["Ga", 0.5002, 0.5014, 0.002], ["Ga", 0.6705, 0.8379, 0.9991], ["Ga", 0.4963, 0.9971, 0.0013], ["Ga", 0.6706, 0.3334, 0.0007], ["Ga", 0.8335, 0.6673, 0.9965], ["Ga", 0.8359, 0.1676, 0.9999], ["N", 0.1662, 0.6653, 0.0121], ["N", 0.3318, 0.0005, 0.0138], ["N", 0.1688, 0.1681, 0.0137], ["N", 0.334, 0.5034, 0.0133], ["N", 0.4999, 0.8306, 0.0121], ["N", 0.5058, 0.337, 0.014], ["N", 0.6706, 0.6707, 0.012], ["N", 0.8372, 0.0016, 0.0125], ["N", 0.6672, 0.1645, 0.0131], ["N", 0.8355, 0.5037, 0.012], ["N", 0.9979, 0.8319, 0.012], ["N", 0.0001, 0.3333, 0.013], ["Ga", 0.1667, 0.6659, 0.0517], ["Ga", 0.3329, 0.9998, 0.0528], ["Ga", 0.1663, 0.1666, 0.0526], ["Ga", 0.3331, 0.5009, 0.0523], ["Ga", 0.4998, 0.832, 0.0518], ["Ga", 0.5012, 0.334, 0.0529], ["Ga", 0.6685, 0.668, 0.0516], ["Ga", 0.8339, 0.0003, 0.0519], ["Ga", 0.667, 0.1665, 0.0523], ["Ga", 0.8342, 0.5016, 0.0515], ["Ga", 0.9989, 0.8327, 0.0516], ["Ga", 0.9998, 0.3336, 0.0521], ["N", 0.0, 0.5, 0.0652], ["N", 0.1667, 0.8333, 0.0652], ["N", 0.0, 0.0, 0.0652], ["N", 0.1667, 0.3333, 0.0652], ["N", 0.3333, 0.6667, 0.0652], ["N", 0.3333, 0.1667, 0.0652], ["N", 0.5, 0.5, 0.0652], ["N", 0.6667, 0.8333, 0.0652], ["N", 0.5, 0.0, 0.0652], ["N", 0.6667, 0.3333, 0.0652], ["N", 0.8333, 0.6667, 0.0652], ["N", 0.8333, 0.1667, 0.0652], ["Ga", 0.0, 0.5, 0.1046], ["Ga", 0.1667, 0.8333, 0.1046], ["Ga", 0.0, 0.0, 0.1046], ["Ga", 0.1667, 0.3333, 0.1046], ["Ga", 0.3333, 0.6667, 0.1046], ["Ga", 0.3333, 0.1667, 0.1046], ["Ga", 0.5, 0.5, 0.1046], ["Ga", 0.6667, 0.8333, 0.1046], ["Ga", 0.5, 0.0, 0.1046], ["Ga", 0.6667, 0.3333, 0.1046], ["Ga", 0.8333, 0.6667, 0.1046], ["Ga", 0.8333, 0.1667, 0.1046], ["N", 0.1667, 0.6667, 0.1175], ["N", 0.3333, 1.0, 0.1175], ["N", 0.1667, 0.1667, 0.1175], ["N", 0.3333, 0.5, 0.1175], ["N", 0.5, 0.8333, 0.1175], ["N", 0.5, 0.3333, 0.1175], ["N", 0.6667, 0.6667, 0.1175], ["N", 0.8333, 1.0, 0.1175], ["N", 0.6667, 0.1667, 0.1175], ["N", 0.8333, 0.5, 0.1175], ["N", 0.0, 0.8333, 0.1175], ["N", 1.0, 0.3333, 0.1175], ["Ga", 0.1667, 0.6667, 0.1569], ["Ga", 0.3333, 1.0, 0.1569], ["Ga", 0.1667, 0.1667, 0.1569], ["Ga", 0.3333, 0.5, 0.1569], ["Ga", 0.5, 0.8333, 0.1569], ["Ga", 0.5, 0.3333, 0.1569], ["Ga", 0.6667, 0.6667, 0.1569], ["Ga", 0.8333, 1.0, 0.1569], ["Ga", 0.6667, 0.1667, 0.1569], ["Ga", 0.8333, 0.5, 0.1569], ["Ga", 0.0, 0.8333, 0.1569], ["Ga", 1.0, 0.3333, 0.1569], ["N", 0.0, 0.5, 0.1698], ["N", 0.1667, 0.8333, 0.1698], ["N", 0.0, 0.0, 0.1698], ["N", 0.1667, 0.3333, 0.1698], ["N", 0.3333, 0.6667, 0.1698], ["N", 0.3333, 0.1667, 0.1698], ["N", 0.5, 0.5, 0.1698], ["N", 0.6667, 0.8333, 0.1698], ["N", 0.5, 0.0, 0.1698], ["N", 0.6667, 0.3333, 0.1698], ["N", 0.8333, 0.6667, 0.1698], ["N", 0.8333, 0.1667, 0.1698], ["Ga", 0.0, 0.5, 0.2092], ["Ga", 0.1667, 0.8333, 0.2092], ["Ga", 0.0, 0.0, 0.2092], ["Ga", 0.1667, 0.3333, 0.2092], ["Ga", 0.3333, 0.6667, 0.2092], ["Ga", 0.3333, 0.1667, 0.2092], ["Ga", 0.5, 0.5, 0.2092], ["Ga", 0.6667, 0.8333, 0.2092], ["Ga", 0.5, 0.0, 0.2092], ["Ga", 0.6667, 0.3333, 0.2092], ["Ga", 0.8333, 0.6667, 0.2092], ["Ga", 0.8333, 0.1667, 0.2092], ["N", 0.1667, 0.6667, 0.2221], ["N", 0.3333, 1.0, 0.2221], ["N", 0.1667, 0.1667, 0.2221], ["N", 0.3333, 0.5, 0.2221], ["N", 0.5, 0.8333, 0.2221], ["N", 0.5, 0.3333, 0.2221], ["N", 0.6667, 0.6667, 0.2221], ["N", 0.8333, 1.0, 0.2221], ["N", 0.6667, 0.1667, 0.2221], ["N", 0.8333, 0.5, 0.2221], ["N", 0.0, 0.8333, 0.2221], ["N", 1.0, 0.3333, 0.2221], ["H", 0.3333, 1.0, 0.2426], ["H", 0.1667, 0.1667, 0.2426], ["H", 0.3333, 0.5, 0.2426], ["H", 0.5, 0.8333, 0.2426], ["H", 0.6667, 0.6667, 0.2426], ["H", 0.6667, 0.1667, 0.2426], ["H", 0.8333, 0.5, 0.2426], ["H", 0.0, 0.8333, 0.2426], ["H", 1.0, 0.3333, 0.2426], ["Mg", 0.5597, 0.8083, 0.763], ["O", 0.181, 0.3372, 0.9644], ["Mg", 0.8544, 0.9839, 0.6305], ["Mg", 0.7699, 0.3225, 0.8364], ["Mg", 0.337, 0.9995, 0.6165], ["O", 0.8137, 0.9971, 0.7403], ["O", 0.3527, 0.2496, 0.862], ["Ca", 0.9787, 0.8099, 0.6233], ["O", 0.9647, 0.5011, 0.8334], ["Mg", 0.0076, 0.0308, 0.7415], ["O", 0.9349, 0.0954, 0.9108], ["Ca", 0.1553, 0.1589, 0.8896], ["Ca", 0.014, 0.3188, 0.9353], ["O", 0.3509, 0.6318, 0.7628], ["O", 0.5709, 0.1105, 0.6996], ["O", 0.6698, 0.9735, 0.651], ["Ca", 0.4816, 0.1741, 0.8943], ["O", 0.3482, 0.2759, 0.8034], ["O", 0.9877, 0.3443, 0.7717], ["Ca", 0.4507, 0.8729, 0.6737], ["O", 0.3376, 0.0771, 0.755], ["Ca", 0.8067, 0.7929, 0.7785], ["Ca", 0.4312, 0.5647, 0.7254], ["Mg", 0.0612, 0.3511, 0.7316], ["O", 0.6892, 0.8765, 0.6025], ["O", 0.4604, 0.7901, 0.8361], ["Ca", 0.1632, 0.9024, 0.6863], ["O", 0.0471, 0.5062, 0.6035], ["Ca", 0.2686, 0.3833, 0.7757], ["Mg", 0.4707, 0.2158, 0.8347], ["O", 0.5101, 0.9517, 0.7542], ["O", 0.2157, 0.4582, 0.7015], ["Mg", 0.3714, 0.9461, 0.7782], ["O", 0.2334, 0.0532, 0.9185], ["O", 0.4734, 0.9698, 0.5995], ["O", 0.5104, 0.6466, 0.9198], ["Ca", 0.2956, 0.516, 0.6135], ["Mg", 0.3263, 0.0119, 0.95], ["Ca", 0.7741, 0.1473, 0.8875], ["Mg", 0.3419, 0.5451, 0.6708], ["Ca", 0.5045, 0.8371, 0.935], ["O", 0.5863, 0.3892, 0.9135], ["O", 0.6972, 0.3328, 0.7474], ["O", 0.4248, 0.0622, 0.8093], ["Mg", 0.519, 0.3477, 0.9502], ["Ca", 0.8273, 0.4833, 0.9322], ["O", 0.3181, 0.6581, 0.9598], ["Ca", 0.2114, 0.0533, 0.7947], ["Ca", 0.7565, 0.8112, 0.7072], ["O", 0.4998, 0.5434, 0.6028], ["Ca", 0.8279, 0.1679, 0.6727], ["O", 0.8197, 0.8129, 0.6532], ["O", 0.7987, 0.7166, 0.8211], ["O", 0.7748, 0.5835, 0.7094], ["O", 0.2542, 0.3487, 0.9146], ["Mg", 0.147, 0.6633, 0.9481], ["Ca", 0.4875, 0.358, 0.625], ["Mg", 0.0098, 0.369, 0.8127], ["Ca", 0.6032, 0.7369, 0.6383], ["Mg", 0.1523, 0.1722, 0.6198], ["O", 0.1499, 0.231, 0.7372], ["O", 0.6095, 0.1809, 0.8583], ["O", 0.0394, 0.5741, 0.7312], ["Mg", 0.1435, 0.6733, 0.6289], ["O", 0.8561, 0.6139, 0.7664], ["Mg", 0.9953, 0.3085, 0.623], ["O", 0.5925, 0.0645, 0.9148], ["Ca", 0.4684, 0.4765, 0.8906], ["O", 0.0277, 0.6929, 0.6582], ["O", 0.3116, 0.3846, 0.6483], ["Mg", 0.2275, 0.7014, 0.7452], ["Mg", 0.6057, 0.7439, 0.8288], ["O", 0.619, 0.2969, 0.6007], ["Ca", 0.7246, 0.3553, 0.7021], ["O", 0.3532, 0.1851, 0.9653], ["O", 0.3488, 0.9931, 0.6549], ["Mg", 0.664, 0.5333, 0.8296], ["Ca", 0.8116, 0.4186, 0.6219], ["Ca", 0.5248, 0.2704, 0.7779], ["O", 0.8238, 0.6691, 0.9581], ["O", 0.9968, 0.4897, 0.9616], ["O", 0.8294, 0.161, 0.9624], ["O", 0.9286, 0.3747, 0.6538], ["O", 0.307, 0.1487, 0.6959], ["O", 0.195, 0.7725, 0.7843], ["Ca", 0.2922, 0.6597, 0.8088], ["Mg", 0.8938, 0.4486, 0.757], ["O", 0.8361, 0.1959, 0.8241], ["Mg", 0.3196, 0.2139, 0.7323], ["O", 0.8221, 0.6201, 0.6045], ["O", 0.2053, 0.4293, 0.8183], ["O", 0.8248, 0.1847, 0.6029], ["O", 0.6691, 0.3219, 0.9635], ["Ca", 0.0248, 0.8462, 0.9341], ["O", 0.008, 0.1549, 0.6488], ["O", 0.6698, 0.8767, 0.797], ["Mg", 0.6691, 0.5245, 0.7441], ["O", 0.5002, 0.4992, 0.965], ["O", 0.02, 0.0166, 0.9621], ["O", 0.9939, 0.8788, 0.7186], ["O", 0.2953, 0.6571, 0.6469], ["O", 0.5238, 0.6865, 0.6848], ["Mg", 0.4651, 0.1682, 0.6741], ["O", 0.6462, 0.3672, 0.8171], ["Ca", 0.7151, 0.1293, 0.7361], ["O", 0.0057, 0.0005, 0.7813], ["O", 0.4827, 0.9941, 0.9644], ["O", 0.6227, 0.3624, 0.6611], ["O", 0.8932, 0.2929, 0.7105], ["O", 0.1712, 0.8249, 0.6035], ["O", 0.6842, 0.8483, 0.9611], ["O", 0.5145, 0.5488, 0.8442], ["Mg", 0.8558, 0.0138, 0.9465], ["Ca", 0.7913, 0.6073, 0.6658], ["Mg", 0.4149, 0.0072, 0.7258], ["Ca", 0.8654, 0.0891, 0.7871], ["Ca", 0.584, 0.0106, 0.8267], ["Ca", 0.0392, 0.5482, 0.8787], ["Mg", 0.647, 0.0261, 0.6149], ["O", 0.0524, 0.672, 0.9143], ["O", 0.1728, 0.8374, 0.9635], ["Ca", 0.1761, 0.2467, 0.6825], ["Mg", 0.9508, 0.6935, 0.7308], ["Mg", 0.1963, 0.1845, 0.9464], ["Mg", 0.3444, 0.5006, 0.9442], ["Mg", 0.3377, 0.379, 0.8341], ["Mg", 0.6553, 0.1488, 0.9503], ["O", 0.9017, 0.366, 0.9012], ["O", 0.3105, 0.1573, 0.6042], ["O", 0.2858, 0.824, 0.711], ["O", 0.6397, 0.6963, 0.7458], ["Ca", 0.972, 0.6701, 0.8056], ["O", 0.9988, 0.9997, 0.6034], ["Ca", 0.0661, 0.533, 0.6858], ["O", 0.1417, 0.3124, 0.5995], ["O", 0.4602, 0.3961, 0.747], ["Mg", 0.6476, 0.6652, 0.9472]]}, "definitions": "The barrier for holes is the channel's valence edge less the insulator's, and that for electrons is the insulator's conduction edge less the channel's. By our own rule, the glass's valence edge passes over one filled level for every 20 anions, which in oxides usually puts it 0.2 to 0.7 eV under the highest, and with nitrogen can put it further. Its conduction edge passes over up to as many empty levels that are spread over fewer than ten atoms.", "run_times": ["r²SCAN and HSE06 on the channel's crystal (4 atoms): 11 s on 16 vCPUs (Intel Xeon).", "melt, quench and vibrations of the glass with PET-MAD, 6 runs (120 atoms): 2,224 to 3,639 s each on 4 vCPUs (AMD EPYC).", "r²SCAN relaxation of the glass in the DFT code, 6 runs (120 atoms): 100 to 439 s each on 16 vCPUs (AMD EPYC, Intel Xeon).", "levels of the glass in the DFT code, once with HSE06 and twice with dielectric-dependent PBE0, 6 runs (120 atoms): 294 to 620 s each on 16 vCPUs (AMD EPYC).", "melt and quench of the insulator on the channel with PET-MAD, 10 runs (305 atoms): 1,133 to 4,837 s each on 16 vCPUs (AMD EPYC, Intel Xeon).", "r²SCAN relaxation of the stack in the DFT code, 10 runs (395 atoms): 416 to 1,172 s each on 16 vCPUs (AMD EPYC, Intel Xeon)."]}